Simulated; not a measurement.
{"material": "PtSn on Cd₂SeTe(001)", "family": "metallic compounds on III–V and II–VI semiconductors", "design": {"semiconductor": "Cd2SeTe", "face": "(001)", "contact": "PtSn"}, "name": "PtSn on Cd₂SeTe(001)", "semiconductor": "Cd2SeTe", "semiconductor_face": "(001)", "contact": "PtSn", "contact_structure": "relaxed from COD 1539840", "contact_space_group": "P6_3/mmc", "spin": "none, so any magnetic order is left out", "terminating_element": null, "segregated_element": null, "method": "Periodic cells of alternating semiconductor and contact, each with two interfaces and its own orientation of the contact, which takes the strain. The learned potential PET-MAD chose each cell's endings and arrangement. Our DFT code then relaxed all but the semiconductor's middle in r²SCAN (with that build's own PAW datasets, at 570 eV). That build's own runs of the bulk crystals set its energies and levels against tables of the crystals' lattices, energies of formation and HSE06 band edges. Those tables and the comparison with measurements were made beforehand, with older builds of our DFT code. A barrier joins r²SCAN's Fermi level to the bulk's HSE06 band edges through the electrostatic potential in that middle, with spin–orbit coupling in the valence edge. It and the interface energy are means of the cell's two interfaces. The interface energy is against the bulk semiconductor and the strained contact, whose strain energy is the learned potential's, at the chemical potentials given, which are in the middle of any range that is left free, and against the pure element for any added atoms. That with no reservoir has each cell at the potentials that favour it least, of those that the two crystals allow with the difference between the two mixed elements held as given. A relaxation has settled once its forces are under 0.12 eV/Å and the next step promises under 0.03 eV, or once they are under 0.35 eV/Å and two steps have gained under 0.03 eV.", "check_against_measurements": {"summary": "This method failed its comparison with measurements on such contacts. Against 47 published barriers of cleanly laid contacts on III–V crystals, nearly all pure metals and two on an antimony-covered face, it was 0.30 eV off (root mean square), and 0.19 eV too low on average. The difference between two contacts on one crystal was 0.22 eV off, which is worse than the 0.17 eV of predicting none, though the difference between two semiconductors under one metal did beat that. These compounds, the ordered alloys and interface energies are unchecked. So these values are this method's, and aren't known to be a real contact's.", "properties": {}}, "notes": ["with one cell, the barrier is that of the arrangement found, and another search could give a different one", "every interface is clean and at 0 K; the search lets the outer 3 to 4 Å of each crystal mix, which for a reactive metal can take up most or all of the contact, as that may be only 11 Å thick", "the search is short and can miss the lowest arrangement, and the barriers have no image lowering or band bending", "the k-mesh is shifted to leave out the zone's centre, so states at a band's very edge aren't sampled; a negative barrier means that the Fermi level lies in the band, and its size is rough", "VASP supplied the band edges' small steps from the k-mesh to the true extrema, and the spin–orbit shift", "the two mixed elements' chemical potentials differ as the energies of formation of CdSe and CdTe do, or as nearly as the contact allows", "Cd₂SeTe is an ordered crystal, which stands for the alloy with equal parts", "a parent compound's calculated gap is 0.2 to 0.4 eV too narrow, so this crystal's is probably narrower than the real alloy's", "the comparison with measurements above has no II–VI crystal; in a separate one, electron barriers on ZnS, ZnTe and CdTe were nearly 0.4 eV too low"], "caution": "Some of these results are doubtful; see the notes after them.", "electron_barrier_eV": 0.08, "hole_barrier_eV": 1.02, "hse06_band_gap_eV": 1.1, "interface_energy_J_per_m2": 0.93, "interface_energy_with_no_reservoir_J_per_m2": 1.19, "values_are": "means over the cells", "cells_without_a_result": 0, "barrier_standard_error_eV": 0.14, "barrier_standard_error_is": "from the 0.14 eV by which such a contact's cells usually scatter", "chemical_potentials_against_the_elements_eV": {"Cd": -0.55, "Se": -0.95, "Te": -0.55, "Pt": -0.67, "Sn": -0.67}, "cells": [{"contact_face": "(10-11)", "contact_strains_percent": [2.6, -2.8], "area_angstrom2": 81.0, "formula": "Cd36Pt27Se16Sn30Te21", "electron_barrier_eV": 0.08, "hole_barrier_eV": 1.02, "interface_energy_J_per_m2": 0.93, "rough_electron_barriers_at_the_semiconductors_upper_and_lower_faces_from_the_field_in_its_middle_eV": [0.01, 0.14], "k_mesh": [4, 4, 1], "largest_force_eV_per_angstrom": 0.053, "relaxation_settled": true, "thickest_mixed_layer_angstrom": 0.0, "contact_atoms": 57, "contact_atoms_over_3.6_angstrom_from_the_semiconductors": 39, "structure_from_the_learned_potential": {"lattice_angstrom": [[9.0, 0.0, 0.0], [0.0, 9.002, 0.0], [4.301, -2.449, 43.994]], "species": ["Pt", "Pt", "Sn", "Sn", "Pt", "Sn", "Pt", "Pt", "Pt", "Sn", "Sn", "Sn", "Pt", "Pt", "Sn", "Sn", "Sn", "Pt", "Te", "Cd", "Cd", "Cd", "Cd", "Te", "Te", "Te", "Te", "Cd", "Cd", "Cd", "Cd", "Se", "Se", "Se", "Se", "Cd", "Cd", "Cd", "Cd", "Te", "Te", "Te", "Te", "Cd", "Cd", "Cd", "Cd", "Se", "Se", "Se", "Se", "Cd", "Cd", "Cd", "Cd", "Te", "Te", "Te", "Te", "Cd", "Cd", "Cd", "Cd", "Se", "Se", "Se", "Se", "Cd", "Cd", "Cd", "Cd", "Te", "Te", "Te", "Te", "Cd", "Cd", "Cd", "Cd", "Se", "Se", "Se", "Se", "Cd", "Cd", "Cd", "Cd", "Te", "Te", "Te", "Te", "Sn", "Sn", "Sn", "Pt", "Pt", "Pt", "Sn", "Sn", "Sn", "Pt", "Pt", "Pt", "Sn", "Sn", "Sn", "Pt", "Pt", "Pt", "Sn", "Sn", "Sn", "Pt", "Pt", "Pt", "Sn", "Sn", "Sn", "Pt", "Pt", "Pt", "Sn", "Sn", "Sn", "Pt", "Pt", "Pt", "Sn", "Sn", "Sn"], "cartesian_positions_angstrom": [[0.803, 3.092, -18.264], [6.816, 6.101, -18.253], [3.55, 2.834, -17.951], [0.554, 5.831, -17.943], [3.83, 0.103, -18.136], [6.566, 8.866, -17.894], [5.181, 4.594, -16.656], [8.284, 1.495, -16.612], [2.229, 7.489, -16.612], [1.061, 3.204, -15.575], [6.878, 6.426, -15.583], [4.026, 0.154, -15.366], [3.624, 2.825, -15.17], [0.575, 5.86, -15.158], [6.375, 2.686, -15.112], [3.325, 5.571, -14.911], [0.436, 8.681, -14.83], [6.692, 8.956, -14.828], [7.958, 4.634, -13.447], [2.369, 1.62, -12.989], [1.916, 7.156, -12.699], [6.485, 7.354, -12.6], [6.903, 1.339, -12.412], [0.232, 2.157, -11.04], [4.524, 2.174, -11.086], [4.244, 6.77, -11.022], [8.784, 6.9, -10.832], [-0.021, 4.477, -9.356], [4.477, 4.445, -9.34], [4.497, 0.009, -9.282], [0.058, 0.091, -9.129], [6.738, 9.013, -7.793], [6.727, 4.488, -7.854], [2.307, 0.003, -7.744], [2.228, 4.493, -7.844], [6.75, 6.751, -6.324], [6.75, 2.25, -6.324], [2.25, 6.751, -6.324], [2.25, 2.25, -6.324], [0.0, 6.751, -4.631], [0.0, 2.25, -4.631], [4.5, 6.751, -4.631], [4.5, 2.25, -4.631], [0.0, 0.0, -2.94], [0.0, 4.501, -2.94], [4.5, 0.0, -2.94], [4.5, 4.501, -2.94], [6.75, 9.002, -1.47], [6.75, 4.501, -1.47], [2.25, 0.0, -1.47], [2.25, 4.501, -1.47], [6.75, 6.751, 0.0], [6.75, 2.25, 0.0], [2.25, 6.751, 0.0], [2.25, 2.25, 0.0], [0.0, 6.751, 1.693], [0.0, 2.25, 1.693], [4.5, 6.751, 1.693], [4.5, 2.25, 1.693], [0.0, 0.0, 3.384], [0.0, 4.501, 3.384], [4.5, 0.0, 3.384], [4.5, 4.501, 3.384], [6.75, 9.002, 4.854], [6.75, 4.501, 4.854], [2.25, 0.0, 4.854], [2.25, 4.501, 4.854], [6.75, 6.751, 6.324], [6.75, 2.25, 6.324], [2.25, 6.751, 6.324], [2.25, 2.25, 6.324], [0.003, 6.671, 8.04], [0.008, 2.229, 8.028], [4.492, 6.758, 8.013], [4.49, 2.293, 8.016], [4.431, 9.026, 9.657], [0.096, -0.048, 9.665], [4.386, 4.534, 9.712], [0.014, 4.431, 9.773], [6.751, 0.061, 11.007], [6.665, 4.476, 11.202], [2.277, 8.918, 11.234], [2.242, 4.442, 11.339], [7.056, 6.783, 12.354], [6.71, 2.223, 12.68], [2.332, 2.151, 12.817], [2.235, 6.681, 12.868], [8.952, 7.746, 14.103], [4.635, 0.991, 14.158], [8.945, 2.509, 14.368], [4.156, 5.632, 14.843], [0.079, 4.554, 16.544], [3.007, 1.607, 16.657], [5.856, 7.433, 16.672], [8.628, 7.279, 16.68], [5.732, 1.173, 16.764], [2.816, 4.368, 16.807], [8.353, 0.97, 17.013], [2.224, 6.992, 17.205], [5.465, 3.748, 17.192], [7.101, 5.562, 18.222], [1.082, 2.692, 18.257], [4.001, 8.628, 18.287], [5.797, 1.309, 19.527], [8.764, 7.323, 19.526], [2.788, 4.335, 19.605], [8.545, 1.077, 19.836], [2.508, 7.049, 19.915], [5.52, 4.069, 19.895], [8.242, 3.785, 20.026], [2.228, 0.785, 20.039], [5.246, 6.782, 19.998], [3.92, 2.448, 21.316], [6.927, 8.458, 21.28], [0.895, 5.461, 21.332], [8.596, 1.131, 22.619], [2.594, 7.131, 22.662], [5.596, 4.139, 22.644], [2.308, 0.847, 22.813], [5.324, 6.86, 22.81], [8.312, 3.852, 22.819], [2.039, 3.577, 23.004], [5.041, 0.567, 22.982], [8.027, 6.579, 23.038], [6.715, 2.255, 24.305], [0.707, 8.255, 24.33], [3.735, 5.265, 24.327], [2.388, 0.922, 25.632], [5.419, 6.919, 25.637], [8.378, 3.954, 25.607]]}, "structure_relaxed_in_r2scan": {"lattice_angstrom": [[9.0, 0.0, 0.0], [0.0, 9.002, 0.0], [4.308, -2.459, 43.991]], "species": ["Pt", "Pt", "Sn", "Sn", "Pt", "Sn", "Pt", "Pt", "Pt", "Sn", "Sn", "Sn", "Pt", "Pt", "Sn", "Sn", "Sn", "Pt", "Te", "Cd", "Cd", "Cd", "Cd", "Te", "Te", "Te", "Te", "Cd", "Cd", "Cd", "Cd", "Se", "Se", "Se", "Se", "Cd", "Cd", "Cd", "Cd", "Te", "Te", "Te", "Te", "Cd", "Cd", "Cd", "Cd", "Se", "Se", "Se", "Se", "Cd", "Cd", "Cd", "Cd", "Te", "Te", "Te", "Te", "Cd", "Cd", "Cd", "Cd", "Se", "Se", "Se", "Se", "Cd", "Cd", "Cd", "Cd", "Te", "Te", "Te", "Te", "Cd", "Cd", "Cd", "Cd", "Se", "Se", "Se", "Se", "Cd", "Cd", "Cd", "Cd", "Te", "Te", "Te", "Te", "Sn", "Sn", "Sn", "Pt", "Pt", "Pt", "Sn", "Sn", "Sn", "Pt", "Pt", "Pt", "Sn", "Sn", "Sn", "Pt", "Pt", "Pt", "Sn", "Sn", "Sn", "Pt", "Pt", "Pt", "Sn", "Sn", "Sn", "Pt", "Pt", "Pt", "Sn", "Sn", "Sn", "Pt", "Pt", "Pt", "Sn", "Sn", "Sn"], "cartesian_positions_angstrom": [[0.785, 3.113, -18.259], [6.826, 6.095, -18.26], [3.553, 2.854, -17.976], [0.544, 5.841, -17.936], [3.863, 0.13, -18.106], [6.578, 8.883, -17.907], [5.186, 4.607, -16.632], [8.313, 1.478, -16.618], [2.232, 7.51, -16.637], [1.062, 3.213, -15.561], [6.901, 6.455, -15.6], [4.059, 0.153, -15.384], [3.634, 2.815, -15.196], [0.576, 5.864, -15.152], [6.377, 2.659, -15.139], [3.317, 5.597, -14.933], [0.451, 8.676, -14.828], [6.711, 8.967, -14.795], [7.895, 4.627, -13.479], [2.365, 1.582, -13.025], [1.874, 7.045, -12.697], [6.514, 7.368, -12.574], [6.914, 1.342, -12.399], [0.246, 2.165, -11.01], [4.512, 2.187, -11.077], [4.246, 6.764, -11.01], [8.787, 6.87, -10.77], [-0.023, 4.458, -9.316], [4.471, 4.447, -9.339], [4.498, 0.011, -9.289], [0.063, 0.094, -9.113], [6.73, 9.015, -7.778], [6.715, 4.484, -7.834], [2.317, 0.004, -7.726], [2.234, 4.492, -7.821], [6.75, 6.751, -6.324], [6.75, 2.25, -6.324], [2.25, 6.751, -6.324], [2.25, 2.25, -6.324], [0.0, 6.751, -4.631], [0.0, 2.25, -4.631], [4.5, 6.751, -4.631], [4.5, 2.25, -4.631], [0.0, 0.0, -2.94], [0.0, 4.501, -2.94], [4.5, 0.0, -2.94], [4.5, 4.501, -2.94], [6.75, 9.002, -1.47], [6.75, 4.501, -1.47], [2.25, 0.0, -1.47], [2.25, 4.501, -1.47], [6.75, 6.751, 0.0], [6.75, 2.25, 0.0], [2.25, 6.751, 0.0], [2.25, 2.25, 0.0], [0.0, 6.751, 1.693], [0.0, 2.25, 1.693], [4.5, 6.751, 1.693], [4.5, 2.25, 1.693], [0.0, 0.0, 3.384], [0.0, 4.501, 3.384], [4.5, 0.0, 3.384], [4.5, 4.501, 3.384], [6.75, 9.002, 4.854], [6.75, 4.501, 4.854], [2.25, 0.0, 4.854], [2.25, 4.501, 4.854], [6.75, 6.751, 6.324], [6.75, 2.25, 6.324], [2.25, 6.751, 6.324], [2.25, 2.25, 6.324], [0.004, 6.677, 8.033], [0.008, 2.228, 8.026], [4.491, 6.756, 8.008], [4.489, 2.278, 8.004], [4.429, 9.022, 9.678], [0.08, -0.046, 9.689], [4.381, 4.52, 9.705], [0.019, 4.439, 9.776], [6.742, 0.025, 11.017], [6.66, 4.436, 11.153], [2.269, 8.917, 11.23], [2.245, 4.444, 11.313], [7.014, 6.716, 12.352], [6.704, 2.201, 12.678], [2.325, 2.16, 12.804], [2.233, 6.666, 12.879], [8.909, 7.694, 14.078], [4.611, 1.01, 14.162], [8.931, 2.593, 14.362], [4.191, 5.683, 14.858], [0.087, 4.59, 16.587], [3.028, 1.617, 16.701], [5.886, 7.451, 16.712], [8.636, 7.288, 16.675], [5.73, 1.173, 16.793], [2.837, 4.397, 16.842], [8.356, 0.969, 16.989], [2.228, 7.03, 17.197], [5.495, 3.756, 17.169], [7.111, 5.566, 18.238], [1.08, 2.689, 18.241], [4.011, 8.644, 18.322], [5.797, 1.325, 19.548], [8.766, 7.335, 19.525], [2.792, 4.342, 19.612], [8.527, 1.084, 19.818], [2.512, 7.042, 19.898], [5.517, 4.082, 19.895], [8.231, 3.778, 20.024], [2.195, 0.768, 20.043], [5.238, 6.776, 20.03], [3.915, 2.453, 21.304], [6.927, 8.47, 21.278], [0.898, 5.451, 21.306], [8.584, 1.133, 22.623], [2.59, 7.127, 22.664], [5.594, 4.148, 22.649], [2.286, 0.86, 22.796], [5.331, 6.872, 22.83], [8.309, 3.854, 22.82], [2.031, 3.581, 22.984], [5.029, 0.575, 22.97], [8.043, 6.585, 23.02], [6.717, 2.256, 24.307], [0.712, 8.26, 24.322], [3.737, 5.266, 24.339], [2.388, 0.918, 25.625], [5.451, 6.94, 25.611], [8.402, 3.964, 25.605]]}}], "notes_on_the_results": {"notes": ["at electron barriers under 0.14 eV the Fermi level is inside r²SCAN's own conduction band, whose electrons may hold the barrier up", "the search could add or remove atoms at the chemical potentials given, as if from a reservoir, and the interface energy includes what that gained; had the two crystals been their only source, with pure elements left over or the alloy's proportions shifted, the same cells would give 1.19 J/m², or less if those elements reacted in turn", "along (001) this ordered alloy is a stack of pure planes, and the search tried only three of each face's four endings, so which parent compound's layer meets the contact, and a surplus of up to a plane, may come from that limit or from only a slight preference"]}, "run_times": ["structure search with the learned potential PET-MAD (130 atoms): 632 s on 16 vCPUs (AMD EPYC).", "r²SCAN relaxation of a contact's cell in our DFT code (130 atoms): 164 s on 32 vCPUs (Intel Xeon).", "r²SCAN single point of a contact's cell in our DFT code (130 atoms): 158 s on 60 vCPUs (AMD EPYC).", "r²SCAN single point of the bulk semiconductor in our DFT code (4 atoms): 4 s on 16 vCPUs (AMD EPYC).", "r²SCAN single points of the bulk references in our DFT code, 6 runs (2 to 4 atoms): 5 to 32 s each on 8 vCPUs (AMD EPYC, Intel Xeon).", "r²SCAN single points of the bulk references in our DFT code (1 atoms): 4 s on 16 vCPUs (AMD EPYC)."]}